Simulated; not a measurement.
{"formula": "Eu2Co2GeC", "space_group": "Immm", "property": "Mössbauer parameters", "of": {"nucleus": "151Eu"}, "method": {"name": "r²SCAN", "program": "dft", "known_error": "In our tests its isomer shifts missed 26 measured ones by 1.3 mm/s on average, of a range of 14."}, "notes": ["The parameters are for atoms at rest. Velocities are for the γ ray of 21.54 keV. The coupling is eQVzz, for the ground level's tabulated quadrupole moment Q of +903 mb (Stone, IAEA, INDC(NDS)-0833, 2021).", "The isomer shift is against EuF₃, from the density at the nucleus by a straight line that is fitted to the measured shifts of 26 sites. It spreads the shifts of Eu(II) about half as widely again as they are measured. For Eu(III) it has held only in oxides and a fluoride. Beside Cl and Br, r²SCAN left that ion partly divalent, and its shift 4 mm/s too low. We haven't compared this nucleus's calculated couplings with measured ones.", "Spin–orbit coupling is left out, which can move the gradients at and beside Eu. In our tests it moved some heavy elements' by next to nothing, and Bi's in Bi₂Se₃ by over half.", "The gradients are those of the magnetic state, whose order, uneven filling of the orbitals or slight distortion can give a site a gradient or an asymmetry that the structure's symmetry forbids.", "In a metal, Eu that is really trivalent or of intermediate valence can come out too nearly divalent, with a shift that is several mm/s too low.", "The remaining notes are on the crystal's structure and ground state.", "r²SCAN puts Eu's filled 4f levels too high, which narrows the gap of a compound of divalent Eu or closes it, and its volume can be 5% too small. It also binds trivalent Eu too weakly, by about 0.6 eV for each Eu atom beyond its usual error, in our test against measurement. r²SCAN puts the magnetic metals Cr, Fe and Co too low in energy beside many of their compounds, so one that has been made can seem unstable, most of all where that element is among its competing phases.", "A non-collinear magnetic order, of which none was calculated, may be lower.", "r²SCAN can give a metal moments that are too large, or that the real one lacks, and can choose the wrong order."], "caution": "The crystal's structure or ground state is in some doubt; see the notes after the results.", "structure": {"cell": {"a": 4.041, "b": 6.013, "c": 9.057}, "sites": [["Eu", "4i", 0, 0, 0.3113], ["Co", "4g", 0, 0.2069, 0], ["Ge", "2b", 0, 0.5, 0.5], ["C", "2d", 0.5, 0, 0.5]], "relaxed_in": "r²SCAN", "starting_structure": "a calculated one, made by putting other elements into a structure from the Materials Project or the Crystallography Open Database and relaxing it with the learned potential PET-OMat"}, "values": {"sites": {"Eu": {"isomer_shift_mm_per_s": -6.6, "quadrupole_coupling_mm_per_s": 17.46, "Vzz_1e21_V_per_m2": 13.9, "asymmetry": 0.56, "Vzz_axis": "along b"}}}, "ground_state": {"method": "r²SCAN", "program": "dft", "energy_above_hull_meV_per_atom": 62, "magnetic_order": "antiferromagnetic"}, "notes_on_the_results": {"notes": ["No hyperfine field is given, since in our tests at Eu and Gd its contact part was 3 to 8 times the whole measured field.", "The remaining notes are on the crystal's structure and ground state.", "In its magnetic order, a distortion shifts atoms by up to 0.03 Å, which is averaged out in the structure that is given."]}, "run_times": {"this_property": ["r²SCAN single point with electric field gradients, 2 runs (12 atoms, spin-polarised): 2.8 min (384 k-points) and 5.5 min (960 k-points) on 16 vCPUs (Intel Xeon)."]}}